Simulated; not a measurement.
{"formula": "Sr2YCu3O7", "space_group": "Pmmm", "property": "Bader charges", "method": {"name": "r²SCAN, with Bader's analysis of the density", "program": "our DFT code", "known_error": "In our tests on over 100 crystals, our DFT code's and VASP's mean charges of an element differed by 0.01 e in the median, and by about 0.3 e at most, in perchlorates, where our DFT code's match a calculation with all the electrons."}, "notes": ["Sites are numbered by element in the order of the structure's list, and are given only where an element's atoms differ by 0.05 e or more.", "A Bader charge is not an oxidation state: in a salt it's usually smaller, and in an alloy it also counts how the atoms share the space.", "Our own script averages the atoms' charges, and gives any maximum of the density on a bond between two like atoms of a non-metal or metalloid to those atoms.", "Electrons between the atoms, as in an electride, count as an atom's unless the density has a maximum there.", "The remaining notes are on the crystal's structure and ground state.", "Without a U, r²SCAN can turn an insulating oxide or halide with moments into a metal.", "r²SCAN can give a metal moments that are too large, or that the real one lacks, and can choose the wrong order."], "caution": "The crystal's structure or ground state is in some doubt; see the notes after the results.", "values": {"mean_charges_e": {"Sr": 1.62, "Y": 2.23, "Cu": 1.12, "O": -1.26}, "charges_of_unlike_sites_e": {"Cu1": 1.06, "Cu2": 1.15, "O1": -1.2, "O2": -1.26, "O3": -1.27, "O4": -1.28}, "mean_basin_volumes_Å3": {"Sr": 16.4, "Y": 11.7, "Cu": 10.1, "O": 12.4}}, "structure": {"cell": {"a": 3.7, "b": 3.84, "c": 11.362}, "sites": [["Sr", "2q", 0, 0, 0.3199], ["Y", "1a", 0, 0, 0], ["Cu", "1h", 0.5, 0.5, 0.5], ["Cu", "2t", 0.5, 0.5, 0.1506], ["O", "1d", 0.5, 0, 0.5], ["O", "2r", 0, 0.5, 0.1243], ["O", "2s", 0.5, 0, 0.1292], ["O", "2t", 0.5, 0.5, 0.3379]], "relaxed_in": "r²SCAN", "starting_structure": "a calculated one from the Materials Project"}, "ground_state": {"method": "r²SCAN", "program": "our DFT code", "energy_above_hull_meV_per_atom": 19, "magnetic_order": "antiferromagnetic"}, "notes_on_the_results": {"notes": ["The remaining notes are on the crystal's structure and ground state.", "Learned potentials relaxed some other structures of this formula and put them higher, and DFT didn't calculate them, so one may still be lower."]}, "run_times": {"this_property": ["Our DFT code, r²SCAN single point with Bader charges (26 atoms, 297 k-points, spin-polarised): 62 s on 16 vCPUs (AMD EPYC)."]}}